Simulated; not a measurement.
{"formula": "Pd8Si2Bi", "space_group": "C2/m", "property": "plasma frequency and Fermi velocity", "method": {"name": "r²SCAN", "program": "The DFT code and BoltzTraP2 26.3.1", "known_error": "In our tests on 28 metals, its plasma frequencies missed the measured ones by 13% in the median and were mostly too high, most of all in the magnets Fe and FeSn, at 1.7 and 2.6 times the measured."}, "notes": ["BoltzTraP2 interpolated the bands from 2684 irreducible k-points. The sums over the Fermi surface are at 300 K, without spin–orbit coupling. The plasma frequency is Drude's, unscreened. All electrons are taken to have one mean free path λ, which isn't calculated. Correlations that make electrons heavier are left out."], "values": {"plasma_frequency_eV": 4.74, "rms_fermi_velocity_1e5_m_per_s": 5.94, "resistivity_times_mean_free_path_1e-16_ohm_m2": 13.7, "lowest_plasma_frequency_eV": 4.05, "highest_plasma_frequency_eV": 5.13, "resistivity_times_mean_free_path_along_best_axis_1e-16_ohm_m2": 11.9, "resistivity_times_mean_free_path_along_worst_axis_1e-16_ohm_m2": 17.2}, "structure": {"cell": {"a": 15.117, "b": 3.837, "c": 6.382, "beta": 111.19}, "sites": [["Pd", "4i", 0.0969, 0, 0.4781], ["Pd", "4i", 0.1791, 0, 0.952], ["Pd", "4i", 0.2989, 0, 0.6829], ["Pd", "4i", 0.46, 0, 0.2647], ["Si", "4i", 0.3084, 0, 0.3093], ["Bi", "2a", 0, 0, 0]], "relaxed_in": "r²SCAN", "starting_structure": "a calculated one from the Alexandria database"}, "ground_state": {"method": "r²SCAN", "program": "dft", "energy_above_hull_meV_per_atom": 13, "magnetic_order": "none"}, "notes_on_the_results": {"notes": ["The plasma frequency is 5.13 eV at 9° from c, 4.98 along b and 4.05 at 9° from the normal to the bc plane, with a root mean square of 4.74. On their own k-mesh, these sums have 0.38 states per eV and atom at the Fermi level.", "The resistivity times λ is 11.9 × 10⁻¹⁶ Ω m² normal to the ab plane, 13.1 along b and 17.2 along a, with a harmonic mean of 13.7."]}, "run_times": {"this_property": ["r²SCAN single point with band energies, 9 runs (11 atoms, 240 k-points): from 11 s (bands at 128 k-points) to 32 s (bands at 894 k-points) on 16 vCPUs (AMD EPYC), summing to 3.5 min.", "BoltzTraP2, band interpolation and Boltzmann transport, 4 runs (11 atoms, 5 bands): from 8 s (128 irreducible k-points) to 45 s (2,684 irreducible k-points) on 4 vCPUs (AMD EPYC), summing to 70 s.", "Together these used 61 vCPU-minutes."]}}